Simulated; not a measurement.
{"formula": "Cr4Al8Si3", "space_group": "P-1", "property": "magnetic ground state among collinear orders", "method": {"name": "r²SCAN", "program": "dft", "known_error": "On metals of V to Ni other than oxides and halides in our tests, it told rightly whether a magnet has a net moment or is an antiferromagnet in 82 of 96, made strong magnets' net moments 14% too large on average, and gave moments to 13 of 22 that have no magnetic order. Its competing phases and elements may have used any of our builds. Put on one zero, their energies agreed within 0.13 meV per atom in nine of ten, but about one magnetic run in fifty ended in another state."}, "notes": ["The moments are spins alone, and a site's is that within a sphere whose radius is about 0.4 of its atom's shortest bond.", "A label such as Cr1 counts that element's sites, in the structure's order.", "r²SCAN puts the magnetic metals Cr, Fe and Co too low in energy beside many of their compounds, so one that has been made can seem unstable, most of all where that element is among its competing phases.", "Plain r²SCAN's moments in the antiferromagnetic metals that we tested were about right where the measured ones are large, but 1 to 2 μB too high where those are about 2 μB or less. Plain r²SCAN also gives moments, small or large, to many metals that have no magnetic order."], "caution": "Some of these results are doubtful; see the notes after them.", "values": {"magnetic_order": "antiferromagnetic", "kind_of_order_is_decided_in_this_method": true, "net_moment_μB_per_formula_unit": 0.0, "site_moments_μB": {"Cr1": [2.0, -2.0], "Cr2": [0.57, -0.57]}, "list_of_orders": [{"order": "spins opposed in none of the Cr1–Cr1 pairs at 2.94 Å, none at 3.25 Å, all at 4.62 Å and none at 7.06 Å", "energy_meV_per_magnetic_atom": -1.4}, {"order": "spins opposed in none of the Cr1–Cr1 pairs at 2.94 Å, none at 3.25 Å, all at 4.62 Å and all at 7.06 Å", "energy_meV_per_magnetic_atom": -0.6}, {"order": "parallel spins on Cr1 with Cr2 opposed", "energy_meV_per_magnetic_atom": 0}, {"order": "the ground state's order (spins opposed in none of the Cr1–Cr1 pairs at 2.94 Å, all at 3.25 Å, all at 4.62 Å and none at 7.06 Å)", "energy_meV_per_magnetic_atom": 0.2}, {"order": "spins opposed in all of the Cr1–Cr1 pairs at 2.94 Å, none at 3.25 Å, all at 4.62 Å and all at 7.06 Å", "energy_meV_per_magnetic_atom": 53}]}, "structure": {"cell": {"a": 4.892, "b": 5.156, "c": 8.843, "alpha": 106.5, "beta": 90.04, "gamma": 101.67}, "sites": [["Cr", "2i", 0.3105, 0.14, 0.6002], ["Cr", "2i", 0.3259, 0.3861, 0.1226], ["Al", "2i", 0.069, 0.1592, 0.3167], ["Al", "2i", 0.1614, 0.7025, 0.3671], ["Al", "2i", 0.4018, 0.6537, 0.6261], ["Al", "2i", 0.4907, 0.9044, 0.1288], ["Si", "1a", 0, 0, 0], ["Si", "2i", 0.1588, 0.4561, 0.877]], "relaxed_in": "r²SCAN", "starting_structure": "a calculated one from the Alexandria database"}, "ground_state": {"method": "r²SCAN", "program": "dft", "energy_above_hull_meV_per_atom": 129}, "notes_on_the_results": {"notes": ["By their coarse meshes of k-points, the list's energies can be several meV off.", "Spins are parallel out to 3.16 Å, and opposed in all of the Cr1–Cr1 pairs at 3.35 Å and in all of the Cr2–Cr2 pairs at 4.38 Å.", "This is the lowest state found from 40 collinear starts. The list's distances and energies, per Cr, are from rougher runs with fewer k-points, on the structure relaxed from parallel spins. With the two compared states relaxed and with the full k-points, this state lies 5.1 meV per Cr below the state whose large Cr spins are parallel. The order that is lowest in the list has no final run to set against this one, so the pattern of the opposed spins is in doubt. The list leaves out further states, from +1.9 up."]}}